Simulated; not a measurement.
{"formula": "Ba2ZnTe2F2", "space_group": "P-4m2", "property": "spin–orbit splittings at the band edges", "method": {"name": "r²SCAN with spin–orbit coupling", "program": "dft", "known_error": "In our tests on 11 semiconductors with no atom heavier than tellurium, r²SCAN's split-off energies were typically 5% under the measured ones (in Carrier and Wei, arXiv:cond-mat/0403409), while its gaps are usually too narrow, and its spin splittings have had only one test against measurement (Sakano et al., arXiv:1205.3005)."}, "notes": ["The bands, and so the gap, were made self-consistent with spin–orbit coupling, with no atom moved.", "Coordinates of k are in the reciprocal axes of the conventional cell.", "The remaining notes are on the crystal's structure and ground state.", "The gap in r²SCAN+rVV10 is typically 20 to 30% too narrow, by our tests.", "With spin–orbit coupling a gap in r²SCAN+rVV10 is usually too narrow, so it needn't be nearer the real one than the gap without."], "caution": "Some of these results are doubtful; see the notes after them.", "structure": {"cell": {"a": 4.426, "c": 9.392}, "sites": [["Ba", "2g", 0, 0.5, 0.3457], ["Zn", "1a", 0, 0, 0], ["Te", "2g", 0, 0.5, 0.8381], ["F", "1c", 0.5, 0.5, 0.5], ["F", "1d", 0, 0, 0.5]], "relaxed_in": "r²SCAN+rVV10", "starting_structure": "a calculated one from the Open Quantum Materials Database"}, "values": {"r²SCAN_gap_without_the_coupling_eV": 1.96, "r²SCAN_gap_with_the_coupling_eV": 1.73, "valence_top_at": "near k = (0.01, 0, 0)", "conduction_bottom_at": "near k = (0.01, 0, 0)", "valence_spin_splitting_meV": 2, "valence_spin_splitting_coefficient_α_eV_Å": 0.13, "conduction_spin_splitting_meV": 4, "conduction_spin_splitting_coefficient_α_eV_Å": 0.26}, "ground_state": {"method": "r²SCAN+rVV10", "program": "dft", "energy_above_hull_meV_per_atom": 2, "magnetic_order": "none"}, "notes_on_the_results": {"notes": ["Without the coupling, the valence edge at Γ has three levels within 548 meV. With it, the second pair of levels there lies 273 meV lower than the first, and the third 983 meV lower. The closest fit to one threefold level has a split-off energy of 685 meV. That doesn't count as a value, since levels so far apart may be unrelated, and fit by chance.", "Without the coupling, the conduction edge isn't a threefold level that lies clear of the other bands, so it gets no split-off energy.", "Spins at the valence edge: the band's two branches lie 2.0 meV apart. The edge lies 0.007 Å⁻¹ from Γ, where time reversal makes them meet, and under 1 meV higher than the band there. Near Γ they part by 2αk, with a linear coefficient α of 0.13 eV Å across [0 0 1] and next to nothing along it. The two branches carry next to no spin.", "Spins at the conduction edge: the band's two branches lie 3.9 meV apart. The edge lies 0.007 Å⁻¹ from Γ, where time reversal makes them meet, and under 1 meV lower than the band there. Near Γ they part by 2αk, with a linear coefficient α of 0.26 eV Å across [0 0 1] and next to nothing along it. The spins turn the opposite way to k as k goes round the point, in Dresselhaus's pattern. Their component along any one axis makes up at most 50% of their squared length, with each direction of k weighted by its splitting squared. Rashba's pattern makes up 0% of the spins' squared length, with the same weights."]}, "run_times": {"this_property": ["r²SCAN single point, 2 runs (7 atoms): 7 s (75 k-points) and 10 s (196 k-points) on 4 vCPUs (AMD EPYC).", "r²SCAN single point with band energies, 2 runs (7 atoms, 75 k-points): 10 s (bands at 3 k-points) and 20 s (bands at 58 k-points) on 4 vCPUs (AMD EPYC).", "r²SCAN+SOC single point with band energies (7 atoms, 75 k-points, with a search for the band edges over many further k-points): 24 s on 16 vCPUs (AMD EPYC).", "Together these used 9.5 vCPU-minutes."]}}